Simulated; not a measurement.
{"series": "Responses to fields and strains: Wurtzites, in a cell of 48 formula units, as a film at -1% strain", "what_changes": "the host", "about": "These values are gathered from the members' own records, and the series may have further members that aren't given here. A pair of members is compared in the methods that have both. The methods disagree on it if two put it in opposite orders, each by more than any stated margin, and it's otherwise too close to tell if one is within that margin. Signs are counted likewise. A percentage is null where the mean size is within the margin. Agreement between methods doesn't show that they're right.", "quantities": [{"quantity": "the wurtzite phase's static permittivity along c", "methods_and_checks": [{"for": ["AlN"], "about": "DFT, for one domain at 0 K, from structures that the learned potential PET-MAD proposed. Each functional has its own relaxations. Against measurements, the static permittivity of stress-free cells in r²SCAN+rVV10 had errors of −35 to +15% (9 values) in AlN and its alloys."}, {"for": ["GaN"], "about": "DFT, for one domain at 0 K, from structures that the learned potential PET-MAD proposed. Each functional has its own relaxations. Against measurements, the static permittivity of stress-free cells in r²SCAN+rVV10 had errors of +0 to +1% (2 values) in GaN."}, {"for": ["ZnO"], "about": "DFT, for one domain at 0 K, from structures that the learned potential PET-MAD proposed. Each functional has its own relaxations. Against measurements, the static permittivity of stress-free cells in r²SCAN+rVV10 had errors of +12 to +18% (2 values) in ZnO and its alloys."}], "members": [{"member": "AlN", "r²SCAN+rVV10": 8.97, "r²SCAN": 9.0, "PBEsol": 9.59, "LDA": 9.34}, {"member": "GaN", "r²SCAN+rVV10": 10.42, "r²SCAN": 10.52, "PBEsol": 11.04, "LDA": 10.57}, {"member": "ZnO", "r²SCAN+rVV10": 9.3, "r²SCAN": 9.43, "PBEsol": 10.65, "LDA": 9.91}], "agreement": {"margin": 0.05, "all methods": {"on_each_member's_sign": {"agree": 3, "disagree": 0}, "on_each_pair's_order": {"agree": 3, "disagree": 0}}, "r²SCAN against r²SCAN+rVV10": {"on_each_member's_sign": {"agree": 3, "disagree": 0}, "on_each_pair's_order": {"agree": 3, "disagree": 0}, "mean_difference": 0.0867, "mean_absolute_difference_as_percent_of_the_mean_size": 0.9, "mean_absolute_difference_in_changes_between_members_as_percent_of_their_mean_size": 6.9}, "PBEsol against r²SCAN+rVV10": {"on_each_member's_sign": {"agree": 3, "disagree": 0}, "on_each_pair's_order": {"agree": 3, "disagree": 0}, "mean_difference": 0.863, "mean_absolute_difference_as_percent_of_the_mean_size": 9.0, "mean_absolute_difference_in_changes_between_members_as_percent_of_their_mean_size": 50.3}, "LDA against r²SCAN+rVV10": {"on_each_member's_sign": {"agree": 3, "disagree": 0}, "on_each_pair's_order": {"agree": 3, "disagree": 0}, "mean_difference": 0.377, "mean_absolute_difference_as_percent_of_the_mean_size": 3.9, "mean_absolute_difference_in_changes_between_members_as_percent_of_their_mean_size": 31.7}}}, {"quantity": "the wurtzite phase's e33, in C/m²", "methods_and_checks": [{"for": ["AlN"], "about": "DFT, for one domain at 0 K, from structures that the learned potential PET-MAD proposed. Each functional has its own relaxations. Against measurements, the constants e of stress-free cells in r²SCAN+rVV10 had errors of −13 to +24% (14 values) in AlN and its alloys."}, {"for": ["GaN"], "about": "DFT, for one domain at 0 K, from structures that the learned potential PET-MAD proposed. Each functional has its own relaxations. This quantity wasn't checked against measurements in GaN."}, {"for": ["ZnO"], "about": "DFT, for one domain at 0 K, from structures that the learned potential PET-MAD proposed. Each functional has its own relaxations. Against measurements, the constants e of stress-free cells in r²SCAN+rVV10 had errors of +9 to +43% (3 values) in ZnO and its alloys."}], "members": [{"member": "AlN", "r²SCAN+rVV10": 1.34, "r²SCAN": 1.29, "PBEsol": 1.4, "LDA": 1.46}, {"member": "GaN", "r²SCAN+rVV10": 0.69, "r²SCAN": 0.62, "PBEsol": 0.65, "LDA": 0.71}, {"member": "ZnO", "r²SCAN+rVV10": 1.21, "r²SCAN": 1.15, "PBEsol": 1.13, "LDA": 1.21}], "agreement": {"margin": 0.015, "all methods": {"on_each_member's_sign": {"agree": 3, "disagree": 0}, "on_each_pair's_order": {"agree": 3, "disagree": 0}}, "r²SCAN against r²SCAN+rVV10": {"on_each_member's_sign": {"agree": 3, "disagree": 0}, "on_each_pair's_order": {"agree": 3, "disagree": 0}, "mean_difference": -0.06, "mean_absolute_difference_as_percent_of_the_mean_size": 5.6, "mean_absolute_difference_in_changes_between_members_as_percent_of_their_mean_size": 3.1}, "PBEsol against r²SCAN+rVV10": {"on_each_member's_sign": {"agree": 3, "disagree": 0}, "on_each_pair's_order": {"agree": 3, "disagree": 0}, "mean_difference": -0.02, "mean_absolute_difference_as_percent_of_the_mean_size": 5.6, "mean_absolute_difference_in_changes_between_members_as_percent_of_their_mean_size": 21.5}, "LDA against r²SCAN+rVV10": {"on_each_member's_sign": {"agree": 3, "disagree": 0}, "on_each_pair's_order": {"agree": 3, "disagree": 0}, "mean_difference": 0.0467, "mean_absolute_difference_as_percent_of_the_mean_size": 4.3, "mean_absolute_difference_in_changes_between_members_as_percent_of_their_mean_size": 18.5}}}, {"quantity": "the wurtzite phase's d33 with its plane clamped, in pm/V", "methods_and_checks": [{"for": ["AlN"], "about": "DFT, for one domain at 0 K, from structures that the learned potential PET-MAD proposed. Each functional has its own relaxations. Against measurements, the constants d of stress-free cells in r²SCAN+rVV10 had errors of −22 to +28% (9 values) in AlN and its alloys."}, {"for": ["GaN"], "about": "DFT, for one domain at 0 K, from structures that the learned potential PET-MAD proposed. Each functional has its own relaxations. This quantity wasn't checked against measurements in GaN."}, {"for": ["ZnO"], "about": "DFT, for one domain at 0 K, from structures that the learned potential PET-MAD proposed. Each functional has its own relaxations. Against measurements, the constants d of stress-free cells in r²SCAN+rVV10 had errors of +71 to +122% (2 values) in ZnO and its alloys."}], "members": [{"member": "AlN", "r²SCAN+rVV10": 3.23, "r²SCAN": 3.13, "PBEsol": 3.67, "LDA": 3.65}, {"member": "GaN", "r²SCAN+rVV10": 1.62, "r²SCAN": 1.48, "PBEsol": 1.61, "LDA": 1.65}, {"member": "ZnO", "r²SCAN+rVV10": 4.93, "r²SCAN": 4.74, "PBEsol": 4.79, "LDA": 4.63}], "agreement": {"margin": 0.05, "all methods": {"on_each_member's_sign": {"agree": 3, "disagree": 0}, "on_each_pair's_order": {"agree": 3, "disagree": 0}}, "r²SCAN against r²SCAN+rVV10": {"on_each_member's_sign": {"agree": 3, "disagree": 0}, "on_each_pair's_order": {"agree": 3, "disagree": 0}, "mean_difference": -0.143, "mean_absolute_difference_as_percent_of_the_mean_size": 4.4, "mean_absolute_difference_in_changes_between_members_as_percent_of_their_mean_size": 2.7}, "PBEsol against r²SCAN+rVV10": {"on_each_member's_sign": {"agree": 3, "disagree": 0}, "on_each_pair's_order": {"agree": 3, "disagree": 0}, "mean_difference": 0.0967, "mean_absolute_difference_as_percent_of_the_mean_size": 6.0, "mean_absolute_difference_in_changes_between_members_as_percent_of_their_mean_size": 17.5}, "LDA against r²SCAN+rVV10": {"on_each_member's_sign": {"agree": 3, "disagree": 0}, "on_each_pair's_order": {"agree": 3, "disagree": 0}, "mean_difference": 0.05, "mean_absolute_difference_as_percent_of_the_mean_size": 7.7, "mean_absolute_difference_in_changes_between_members_as_percent_of_their_mean_size": 21.8}}}, {"quantity": "the wurtzite phase's thickness coupling kt², in %", "methods_and_checks": [{"for": ["AlN"], "about": "DFT, for one domain at 0 K, from structures that the learned potential PET-MAD proposed. Each functional has its own relaxations. Against measurements, the coupling of stress-free cells in r²SCAN+rVV10 had errors of −4 to +94% (7 values) in AlN and its alloys."}, {"for": ["GaN"], "about": "DFT, for one domain at 0 K, from structures that the learned potential PET-MAD proposed. Each functional has its own relaxations. This quantity wasn't checked against measurements in GaN."}, {"for": ["ZnO"], "about": "DFT, for one domain at 0 K, from structures that the learned potential PET-MAD proposed. Each functional has its own relaxations. This quantity wasn't checked against measurements in ZnO."}], "members": [{"member": "AlN", "r²SCAN+rVV10": 5.2, "r²SCAN": 4.8, "PBEsol": 5.7, "LDA": 6.1}, {"member": "GaN", "r²SCAN+rVV10": 1.2, "r²SCAN": 1.0, "PBEsol": 1.0, "LDA": 1.2}, {"member": "ZnO", "r²SCAN+rVV10": 6.7, "r²SCAN": 6.1, "PBEsol": 5.4, "LDA": 6.0}], "agreement": {"margin": 0.15, "all methods": {"on_each_member's_sign": {"agree": 3, "disagree": 0}, "on_each_pair's_order": {"agree": 2, "disagree": 1}}, "r²SCAN against r²SCAN+rVV10": {"on_each_member's_sign": {"agree": 3, "disagree": 0}, "on_each_pair's_order": {"agree": 3, "disagree": 0}, "mean_difference": -0.4, "mean_absolute_difference_as_percent_of_the_mean_size": 9.2, "mean_absolute_difference_in_changes_between_members_as_percent_of_their_mean_size": 7.3}, "PBEsol against r²SCAN+rVV10": {"on_each_member's_sign": {"agree": 3, "disagree": 0}, "on_each_pair's_order": {"agree": 2, "disagree": 1}, "mean_difference": -0.333, "mean_absolute_difference_as_percent_of_the_mean_size": 15.3, "mean_absolute_difference_in_changes_between_members_as_percent_of_their_mean_size": 32.7}, "LDA against r²SCAN+rVV10": {"on_each_member's_sign": {"agree": 3, "disagree": 0}, "on_each_pair's_order": {"agree": 2, "disagree": 0, "too_close_to_tell": 1}, "mean_difference": 0.0667, "mean_absolute_difference_as_percent_of_the_mean_size": 12.2, "mean_absolute_difference_in_changes_between_members_as_percent_of_their_mean_size": 29.1}}}, {"quantity": "the wurtzite phase's C33, in GPa", "methods_and_checks": [{"for": ["AlN"], "about": "DFT, for one domain at 0 K, from structures that the learned potential PET-MAD proposed. Each functional has its own relaxations. Against measurements, the stiffness of stress-free cells in r²SCAN+rVV10 had errors of −16 to +14% (19 values) in AlN and its alloys."}, {"for": ["GaN"], "about": "DFT, for one domain at 0 K, from structures that the learned potential PET-MAD proposed. Each functional has its own relaxations. Against measurements, the stiffness of stress-free cells in r²SCAN+rVV10 had errors of −2 to +5% (5 values) in GaN."}, {"for": ["ZnO"], "about": "DFT, for one domain at 0 K, from structures that the learned potential PET-MAD proposed. Each functional has its own relaxations. Against measurements, the stiffness of stress-free cells in r²SCAN+rVV10 had errors of −19 to +14% (5 values) in ZnO and its alloys."}], "members": [{"member": "AlN", "r²SCAN+rVV10": 414.0, "r²SCAN": 413.0, "PBEsol": 383.0, "LDA": 401.0}, {"member": "GaN", "r²SCAN+rVV10": 426.0, "r²SCAN": 421.0, "PBEsol": 403.0, "LDA": 431.0}, {"member": "ZnO", "r²SCAN+rVV10": 244.0, "r²SCAN": 242.0, "PBEsol": 236.0, "LDA": 261.0}], "agreement": {"margin": 1.5, "all methods": {"on_each_member's_sign": {"agree": 3, "disagree": 0}, "on_each_pair's_order": {"agree": 3, "disagree": 0}}, "r²SCAN against r²SCAN+rVV10": {"on_each_member's_sign": {"agree": 3, "disagree": 0}, "on_each_pair's_order": {"agree": 3, "disagree": 0}, "mean_difference": -2.67, "mean_absolute_difference_as_percent_of_the_mean_size": 0.7, "mean_absolute_difference_in_changes_between_members_as_percent_of_their_mean_size": 2.2}, "PBEsol against r²SCAN+rVV10": {"on_each_member's_sign": {"agree": 3, "disagree": 0}, "on_each_pair's_order": {"agree": 3, "disagree": 0}, "mean_difference": -20.7, "mean_absolute_difference_as_percent_of_the_mean_size": 5.7, "mean_absolute_difference_in_changes_between_members_as_percent_of_their_mean_size": 12.6}, "LDA against r²SCAN+rVV10": {"on_each_member's_sign": {"agree": 3, "disagree": 0}, "on_each_pair's_order": {"agree": 3, "disagree": 0}, "mean_difference": 3.0, "mean_absolute_difference_as_percent_of_the_mean_size": 3.2, "mean_absolute_difference_in_changes_between_members_as_percent_of_their_mean_size": 16.5}}}]}